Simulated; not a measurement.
{"formula": "CuPS4", "space_group": "C2/c", "property": "spin–orbit splittings at the band edges", "method": {"name": "r²SCAN with spin–orbit coupling", "program": "dft", "known_error": "In our tests on 11 semiconductors with no atom heavier than tellurium, r²SCAN's split-off energies were typically 5% under the measured ones (in Carrier and Wei, arXiv:cond-mat/0403409), while its gaps are usually too narrow, and its spin splittings have had only one test against measurement (Sakano et al., arXiv:1205.3005)."}, "notes": ["The bands, and so the gap, were made self-consistent with spin–orbit coupling, with no atom moved.", "The crystal has an inversion, which with time reversal keeps every level twofold, so no band's spins are split.", "Coordinates of k are in the reciprocal axes of the conventional cell.", "The remaining notes are on the crystal's structure and ground state.", "r²SCAN+rVV10 puts Cu's and Ag's filled d levels too high, so such a compound's gap is typically 0.6 to 1.1 eV too narrow, and can close."], "caution": "The crystal's structure or ground state is in some doubt; see the notes after the results.", "structure": {"cell": {"a": 12.118, "b": 8.934, "c": 5.572, "beta": 106.93}, "sites": [["Cu", "4c", 0.25, 0.25, 0], ["P", "4e", 0, 0.7483, 0.25], ["S", "8f", 0.0986, 0.3687, 0.0508], ["S", "8f", 0.1305, 0.1342, 0.6752]], "relaxed_in": "r²SCAN+rVV10", "starting_structure": "a guess, made by putting other elements into another crystal's structure, and relaxing or resizing it with learned potentials"}, "values": {"r²SCAN_gap_without_the_coupling_eV": 0.97, "r²SCAN_gap_with_the_coupling_eV": 0.97, "valence_top_at": "near k = (0.67, 0, −0.54)", "conduction_bottom_at": "Γ", "valence_spin_splitting_meV": 0, "valence_spin_splitting_coefficient_α_eV_Å": 0, "conduction_spin_splitting_meV": 0, "conduction_spin_splitting_coefficient_α_eV_Å": 0}, "ground_state": {"method": "r²SCAN+rVV10", "program": "dft", "energy_above_hull_meV_per_atom": 51, "magnetic_order": "none"}, "notes_on_the_results": {"notes": ["Without the coupling, neither edge is a threefold level that lies clear of the other bands, so no split-off energy is given.", "The remaining notes are on the crystal's structure and ground state.", "The crystal's relaxation began in space group P-1 with 12 atoms in the primitive cell, and ended within 0.03 Å of the higher symmetry of space group C2/c.", "Learned potentials relaxed some other structures of this formula and put them higher, and DFT didn't calculate them, so one may still be lower."]}, "run_times": {"this_property": ["r²SCAN single point (12 atoms, 36 k-points): 9 s on 4 vCPUs (AMD EPYC).", "r²SCAN single point (12 atoms, 168 k-points): 10 s on 16 vCPUs (AMD EPYC).", "r²SCAN single point with band energies, 3 runs (12 atoms, 80 k-points): from 8 s (bands at 30 k-points) to 13 s (bands at 245 k-points) on 16 vCPUs (AMD EPYC), summing to 30 s.", "r²SCAN+SOC single point with band energies (12 atoms, 60 k-points, with a search for the band edges over many further k-points): 20 s on 16 vCPUs (AMD EPYC).", "Together these used 17 vCPU-minutes."]}}